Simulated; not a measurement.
{"formula": "CuFeS2", "space_group": "I-42d", "property": "the optical frequencies, with the atoms that move in each", "method": {"name": "lattice dynamics at Γ, starting from the crystal as relaxed in vdW-DF2", "program": "VASP 6.6.1", "run_in": "vdW-DF2", "as_run": ["VASP calculated the vibrations at Γ from displacements in vdW-DF2, for the relaxed crystal, in its magnetic order."], "in_general": "The harmonic frequencies at the zone centre of the primitive cell are calculated in the ground state's own method and magnetic order, for a metal or an insulator. They leave out the longitudinal shift, anharmonicity and the rest of the zone, so they can't show that a crystal is stable. Against 15 or more crystals' measurements, r²SCAN's and HSE06's highest frequency was typically 2 or 3% off, more if soft. Our DFT code gives the force constants, or VASP the forces on displaced atoms, from which our own scripts take them. The scripts impose the crystal's symmetry and the acoustic sum rule, and find the modes.", "caveats": ["The ground state's runs didn't search the filling of the open d or f shell, so a state of lower energy, perhaps with a gap, may have been missed."]}, "notes": ["VASP calculated the vibrations at Γ from displacements in vdW-DF2, for the relaxed crystal, in its magnetic order."], "values": {"lowest_optical_vibration_at_Γ_in_cm⁻¹": 77, "highest_vibration_at_Γ_without_the_longitudinal_shift_in_cm⁻¹": 323}, "structure": {"cell": {"a": 5.426, "c": 10.689}, "sites": [["Cu", "4a", 0, 0, 0], ["Fe", "4b", 0, 0, 0.5], ["S", "8d", 0.2639, 0.25, 0.125]], "relaxed_in": "vdW-DF2", "starting_structure": "a measured one from the Crystallography Open Database"}, "notes_on_the_results": {"notes": ["Optical vibrations at Γ in cm⁻¹, each with the element that has the largest share of its kinetic energy: 77 (×2, 80% Cu), 84 (74% Cu), 86 (51% Cu), 106 (×2, 46% Fe), 157 (×2, 42% Fe), 175 (54% Fe), 219 (77% S), 221 (×2, 82% S), 249 (100% S), 260 (100% S), 272 (×2, 58% S), 292 (70% S), 302 (100% S), 307 (×2, 71% S), 323 (74% S). In a polar crystal these are the transverse frequencies.", "Each element's frequency in cm⁻¹, if one of its atoms moved in every primitive cell, all in step, with the other atoms held, as a root mean square over sites and directions: Cu 111, Fe 196 and S 245. The root mean square of all the frequencies at Γ, with the three acoustic ones as zero, is 206 cm⁻¹."]}, "run_times": {"this_calculation": ["VASP, vdW-DF2 forces in one displaced cell for Γ phonons, 7 runs (8 atoms, 600 k-points, spin-polarised): 8.7 to 32 min each on 16 vCPUs, summing to 2.3 h."]}}